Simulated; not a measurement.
{"material": "Fd-3m ZnGa₂O₄(100) on P4/mmm TiAl(110), which rearranged", "what": "A dielectric film's permittivity, and the inverse capacitance of its ideal interface, calculated in r²SCAN+rVV10", "check_against_measurements": "The interface capacitance from this method failed its check against measurements, so it is only an ideal, abrupt interface's and shouldn't be taken for a real device's. On six measured capacitors it did worse than guessing, being about 60 m²/F too low for two of amorphous Al₂O₃, for which sapphire stood in, and from 7 too low to 9 too high for the others. The permittivities were far better than guessing, but also missed the bars that were set beforehand: the static one through a few crystals with soft modes, and the electronic one narrowly.", "cell": {"method": "Both lattices are from r²SCAN+rVV10 in VASP, and the electrode is strained to fit the film. This is the pair's smallest fit, whose faces needn't be those that would grow. The learned potential PET-MAD, with D3's dispersion, relaxed 30 placings and chose the endings and how the two lie. r²SCAN+rVV10 in our DFT code then relaxed the stack to 0.01 eV/Å, within any symmetry that it nearly had, and with the electrode's last 3 Å held where that potential left it. The DFT runs have no spin. It wasn't searched for unstable modes, and nothing tests whether the two would react.", "film": {"bulk_lattice_lengths_A": [8.322, 8.322, 8.322], "atoms": 77, "thickness_between_outer_atoms_A": 23.2, "plane_at_the_interface_before_relaxing": "2 O and 1 Ga"}, "electrode": {"bulk_lattice_lengths_A": [2.806, 2.806, 4.061], "atoms": 20, "thickness_between_outer_atoms_A": 8.1, "plane_at_the_interface_before_relaxing": "2 Ti and 2 Al", "strain_in_the_plane": "+4.9% and +2.5%"}, "shortest_distance_across": "1.78 Å, from the electrode's Al to the film's O"}, "warnings": ["Some of these results are doubtful; see the notes after them."], "with_frozen_ions": {"method": "r²SCAN+rVV10, with electrons and then holes drawn in by a charged sheet over the film. The ions are frozen.", "program": "our DFT code", "no_value": "The gate changed the filling of the film's own levels by more than our limit, which is 2% of the added carriers, with both electrons and holes. That says nothing of a real stack's leakage, since this functional's gaps are too narrow and the levels may belong to the film's cut faces."}, "bulk_crystal": {"method": "The dielectric response of the film's bulk crystal in r²SCAN+rVV10, along the film's normal, at 0 K and in a fixed cell", "program": "our DFT code", "known_error": "Against measurements, the electronic value was 5% too high on average (41 crystals). The static one was a median of 5% off (43), but up to 60% too high where a mode is soft, and over three times too high in rutile.", "pressure_at_this_lattice_GPa": -1.0, "static_permittivity": 10.5, "electronic_permittivity": 3.87}, "structure": {"about": "As relaxed above. The first 77 atoms are the film's.", "cell_in_the_plane_A": [[5.885, 0.0], [0.0, 5.885]], "symbols": "O Ga O Zn O O Ga Ga O O Zn O O Ga Ga O O Zn O O Ga Ga O O Zn O O Ga Ga O O Zn O O Ga Ga O O Zn O O Ga Ga O O Zn O O Ga Ga O O Zn O O Ga Ga O O Zn O O Ga Ga O O Zn O O Ga Ga O O Zn O Ga O Ti Al Ti Al Ti Al Ti Al Ti Al Ti Al Ti Al Ti Al Ti Al Ti Al", "positions_A": "4.18 -0.09 38.26; 2.81 0.87 37.81; 1.44 1.94 37.89; 5.25 -0.41 36.78; 2.85 3.75 35.93; 2.93 1.11 35.87; 1.35 2.52 36.08; 4.23 2.53 35.62; 5.71 1.20 35.73; 5.74 3.84 35.84; 2.87 5.33 34.80; 4.50 2.53 33.75; 1.26 2.51 33.92; -0.02 3.97 33.76; -0.03 1.04 33.77; 1.28 5.44 33.68; 4.51 5.43 33.68; 2.81 2.50 32.72; -0.05 0.89 31.79; -0.04 4.12 31.77; 4.36 -0.44 31.70; 1.41 -0.44 31.68; 2.88 4.12 31.60; 2.88 0.89 31.60; -0.06 2.50 30.66; 1.56 -0.43 29.70; 4.23 -0.44 29.72; 2.89 1.03 29.62; 2.89 3.98 29.62; 4.22 2.50 29.53; 1.56 2.50 29.53; -0.06 -0.44 28.58; 2.89 3.84 27.64; 2.89 1.17 27.64; 1.42 2.50 27.55; 4.36 2.50 27.55; -0.05 1.17 27.45; -0.05 3.84 27.45; 2.89 -0.44 26.51; 4.50 2.51 25.56; 1.28 2.50 25.57; -0.05 3.98 25.47; -0.05 1.03 25.47; 1.28 -0.44 25.38; 4.50 -0.44 25.38; 2.89 2.50 24.44; -0.05 0.90 23.49; -0.05 4.11 23.49; 4.36 -0.44 23.39; 1.42 -0.44 23.40; 2.89 4.11 23.31; 2.89 0.90 23.31; -0.05 2.50 22.36; 1.56 -0.44 21.41; 4.22 -0.44 21.41; 2.89 1.05 21.34; 2.89 3.96 21.34; 4.23 2.51 21.23; 1.55 2.50 21.23; -0.05 -0.44 20.28; 2.89 3.81 19.37; 2.89 1.20 19.37; 1.40 2.50 19.21; 4.38 2.51 19.22; 5.83 1.16 19.12; -0.04 3.85 19.12; 2.90 5.44 18.42; 4.49 2.52 17.24; 1.27 2.50 17.22; -0.05 4.00 17.10; 5.79 1.01 17.11; 1.35 -0.42 17.10; 4.44 5.43 17.12; 2.89 2.41 15.98; 0.16 4.03 15.13; 2.83 -0.28 15.76; 5.61 1.00 15.09; 0.32 3.97 6.03; 0.32 1.03 6.00; 4.74 5.44 7.92; 1.79 5.44 7.87; 0.33 3.97 9.80; 0.33 1.02 9.83; 4.72 5.43 11.68; 1.77 5.45 11.86; 0.36 2.48 14.08; -0.02 -0.46 14.04; 3.26 1.03 6.03; 3.26 3.97 6.00; 1.79 2.50 7.92; 4.74 2.50 7.87; 3.26 1.03 9.82; 3.26 3.97 9.83; 1.83 2.50 11.72; 4.79 2.49 11.73; 3.48 1.09 13.68; 3.27 3.93 13.70"}, "notes_on_the_results": {"warnings": ["The electrode's bonds have changed by 0.26 Å rms since it was joined, so it may no longer have the named structure.", "At the interface, 2 O and 1 Ga of the film's atoms lost at least half of their bonds within it."]}, "run_times": ["structure search with the learned potential PET-MAD and D3 (97 atoms): 427 s on 16 vCPUs (AMD EPYC).", "r²SCAN+rVV10 relaxation of the stack in our DFT code (97 atoms): 480 s on 16 vCPUs (Intel Xeon).", "r²SCAN+rVV10 gating of the stack in our DFT code, with no result: 474 s on 16 vCPUs (AMD EPYC).", "r²SCAN+rVV10 gating of the stack with frozen ions in our DFT code (97 atoms): 563 s on 16 vCPUs (AMD EPYC).", "r²SCAN+rVV10 dielectric response of the bulk crystal in our DFT code (14 atoms): 44 s on 16 vCPUs (AMD EPYC)."]}